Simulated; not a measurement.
{"formula": "Rb2Al2O(AsO4)2", "space_group": "P-1", "property": "electric field gradients and quadrupole couplings", "method": {"name": "r²SCAN", "program": "dft", "known_error": "In our tests on 74 crystals, 83 quadrupole couplings of various elements lay typically 10% from the measured ones, and within 25% four times in five, though small ones can be far off."}, "notes": ["The gradients are for atoms at rest. Vzz is the tensor's principal value of largest size. A coupling is the size of eQVzz/h, for the isotope's tabulated quadrupole moment Q (Stone, IAEA, INDC(NDS)-0833, 2021). A site's number counts its element's sites in the structure's order.", "The remaining notes are on the crystal's structure and ground state.", "The gap in r²SCAN is typically 20 to 30% too narrow, by our tests."], "caution": "The crystal's structure or ground state is in some doubt; see the notes after the results.", "values": {"sites": {"Rb": {"Vzz_1e21_V_per_m2": 4.34, "asymmetry": 0.6, "isotope": "87Rb", "quadrupole_coupling_size_MHz": 14.0, "highest_NQR_line_MHz": 7.42}, "Al": {"Vzz_1e21_V_per_m2": -2.44, "asymmetry": 0.08, "isotope": "27Al", "quadrupole_coupling_size_MHz": 8.64, "highest_NQR_line_MHz": 2.59}, "As": {"Vzz_1e21_V_per_m2": -10.6, "asymmetry": 0.1, "Vzz_axis": "towards a neighbouring O", "isotope": "75As", "quadrupole_coupling_size_MHz": 80.1, "highest_NQR_line_MHz": 40.1}, "O1": {"Vzz_1e21_V_per_m2": 4.19, "asymmetry": 0.22, "isotope": "17O", "quadrupole_coupling_size_MHz": 2.59, "highest_NQR_line_MHz": 0.77}, "O2": {"Vzz_1e21_V_per_m2": 11.9, "asymmetry": 0.31, "isotope": "17O", "quadrupole_coupling_size_MHz": 7.35, "highest_NQR_line_MHz": 2.17}, "O3": {"Vzz_1e21_V_per_m2": 12.5, "asymmetry": 0.17, "isotope": "17O", "quadrupole_coupling_size_MHz": 7.74, "highest_NQR_line_MHz": 2.31}, "O4": {"Vzz_1e21_V_per_m2": 14.2, "asymmetry": 0.02, "isotope": "17O", "quadrupole_coupling_size_MHz": 8.79, "highest_NQR_line_MHz": 2.64}, "O5": {"Vzz_1e21_V_per_m2": 12.0, "asymmetry": 0.27, "isotope": "17O", "quadrupole_coupling_size_MHz": 7.44, "highest_NQR_line_MHz": 2.2}}}, "structure": {"cell": {"a": 4.954, "b": 7.191, "c": 7.826, "alpha": 96.04, "beta": 107.45, "gamma": 108.18}, "sites": [["Rb", "2i", 0.2059, 0.8093, 0.6567], ["Al", "2i", 0.174, 0.2344, 0.9774], ["As", "2i", 0.3761, 0.6558, 0.2365], ["O", "1a", 0, 0, 0], ["O", "2i", 0.0313, 0.6775, 0.2008], ["O", "2i", 0.3023, 0.4048, 0.1913], ["O", "2i", 0.3919, 0.2261, 0.5549], ["O", "2i", 0.496, 0.7564, 0.0722]], "relaxed_in": "r²SCAN", "starting_structure": "a calculated one from the Open Quantum Materials Database"}, "ground_state": {"method": "r²SCAN", "program": "dft", "energy_above_hull_meV_per_atom": 21, "magnetic_order": "none"}, "notes_on_the_results": {"notes": ["By Löwdin's projections, As's p orbital along the axis of Vzz holds 0.66 electrons, and the two across it 0.67 each on average. These counts move charge from anions to cations, so they compare only between sites with like neighbours, and to about 0.03 electron. In our tests an imbalance of under 0.2 electron followed the gradient poorly.", "The remaining notes are on the crystal's structure and ground state.", "The crystal lies 21 meV per atom above another structure of this formula, one built by analogy with a form of Rb₂Cr₂As₂O₉, in space group Pnma."]}, "run_times": {"this_property": ["r²SCAN single point with electric field gradients (15 atoms, 192 k-points): 16 s on 16 vCPUs (Intel Xeon).", "r²SCAN single point (15 atoms, 192 k-points): 14 s on 16 vCPUs (Intel Xeon).", "Together these used 8.0 vCPU-minutes."]}}